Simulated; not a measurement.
{"formula": "Mg3AuZn8", "space_group": "R3m", "property": "plasma frequency and Fermi velocity", "method": {"name": "r²SCAN", "program": "The DFT code and BoltzTraP2 26.3.1", "known_error": "In our tests on 28 metals, its plasma frequencies missed the measured ones by 13% in the median and were mostly too high, most of all in the magnets Fe and FeSn, at 1.7 and 2.6 times the measured."}, "notes": ["BoltzTraP2 interpolated the bands from 132 irreducible k-points. The sums over the Fermi surface are at 300 K, without spin–orbit coupling. The plasma frequency is Drude's, unscreened. All electrons are taken to have one mean free path λ, which isn't calculated. Correlations that make electrons heavier are left out."], "structure": {"cell": {"a": 5.095, "c": 24.987}, "sites": [["Mg", "3a", 0, 0, 0], ["Mg", "3a", 0, 0, 0.126], ["Mg", "3a", 0, 0, 0.5052], ["Au", "3a", 0, 0, 0.6277], ["Zn", "3a", 0, 0, 0.3146], ["Zn", "3a", 0, 0, 0.8145], ["Zn", "9b", 0.1666, 0.8334, 0.3975], ["Zn", "9b", 0.1667, 0.8333, 0.8981]], "relaxed_in": "r²SCAN", "starting_structure": "a calculated one from the Alexandria database"}, "values": {"plasma_frequency_eV": 5.26, "rms_fermi_velocity_1e5_m_per_s": 8.48, "resistivity_times_mean_free_path_1e-16_ohm_m2": 15.9, "lowest_plasma_frequency_eV": 5.17, "highest_plasma_frequency_eV": 5.44, "resistivity_times_mean_free_path_along_best_axis_1e-16_ohm_m2": 15.2, "resistivity_times_mean_free_path_along_worst_axis_1e-16_ohm_m2": 16.2}, "ground_state": {"method": "r²SCAN", "program": "dft", "energy_above_hull_meV_per_atom": 33, "magnetic_order": "none"}, "notes_on_the_results": {"notes": ["The plasma frequency is 5.17 eV in the ab plane and 5.44 along c, with a root mean square of 5.26. On their own k-mesh, these sums have 0.23 states per eV and atom at the Fermi level.", "The resistivity times λ is 16.2 × 10⁻¹⁶ Ω m² in the ab plane and 15.2 along c, with a harmonic mean of 15.9."]}, "run_times": {"this_property": ["r²SCAN single point with band energies (12 atoms, 256 k-points, bands at 58 k-points): 28 s on 4 vCPUs (AMD EPYC).", "r²SCAN single point with band energies, 2 runs (12 atoms, 256 k-points): 14 s (bands at 132 k-points) and 33 s (bands at 320 k-points) on 16 vCPUs (AMD EPYC).", "BoltzTraP2, band interpolation and Boltzmann transport, 2 runs (12 atoms): 12 s (5 bands, 58 irreducible k-points) and 18 s (6 bands, 132 irreducible k-points) on 4 vCPUs (AMD EPYC).", "Together these used 16 vCPU-minutes."]}}